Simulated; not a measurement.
{"formula": "HgZn2TeO6", "space_group": "C2/c", "property": "relaxed structure and formation energy", "method": {"name": "r²SCAN", "program": "dft", "known_error": "On oxides and halides in our tests, it missed measured formation enthalpies by 0.07 eV per atom and volumes by 1% on average. Its competing phases and elements may have used any of our builds. Put on one zero, their energies agreed within 0.13 meV per atom in nine of ten, but about one magnetic run in fifty ended in another state."}, "notes": ["A learned potential took the relaxation's first steps, and DFT finished it. No distortion of lower symmetry was looked for, except any that an order of spins or orbitals brings, so the crystal may be unstable against one.", "The values with spin–orbit coupling rest on a further run, with no atom moved. All the others leave it out.", "The hull is built from a list of measured and predicted phases of these elements, in the same method. Most of those were relaxed by a learned potential and then loosely by DFT, which in a few left the potential's cell as it was.", "A label such as O1 counts that element's sites, in the structure's order.", "Our list of phases has no other structure of this formula, so none was compared.", "The gap of an oxide of Zn, Cd, In or tetravalent Sn in r²SCAN is often half the real one."], "structure": {"cell": {"a": 9.699, "b": 9.116, "c": 6.519, "beta": 100.68}, "sites": [["Hg", "4e", 0, 0.0939, 0.25], ["Zn", "8f", 0.1754, 0.428, 0.1083], ["Te", "4e", 0, 0.7317, 0.25], ["O", "8f", 0.0207, 0.2843, 0.0483], ["O", "8f", 0.1344, 0.1112, 0.7539], ["O", "8f", 0.1489, 0.4145, 0.7941]], "relaxed_in": "r²SCAN", "before_relaxation": {"source": "a calculated one from the Alexandria database", "space_group": "C2/c", "cell": {"a": 10.03, "b": 9.171, "c": 6.659, "beta": 102.35}, "sites": [["Hg", "4e", 0, 0.0964, 0.25], ["Zn", "8f", 0.1785, 0.4296, 0.1085], ["Te", "4e", 0, 0.7318, 0.25], ["O", "8f", 0.026, 0.2846, 0.0479], ["O", "8f", 0.1322, 0.1094, 0.7509], ["O", "8f", 0.1478, 0.4152, 0.7956]]}}, "values": {"formation_energy_eV_per_atom": -1.142, "energy_above_hull_meV_per_atom": 76, "cohesive_energy_eV_per_atom": 3.41, "band_gap_eV": 1.05, "gap_is_direct": true, "least_direct_gap_eV": 1.05, "density_g_per_cm3": 6.51, "volume_Å3_per_atom": 14.16, "magnetic_order": "none", "formation_energy_with_spin_orbit_eV_per_atom": -1.133, "band_gap_with_spin_orbit_eV": 1.04, "least_direct_gap_with_spin_orbit_eV": 1.04, "dimensions_of_bonding": 3, "is_polar": false, "nearest_neighbours_Å": {"Te–O": 1.92, "Zn–O": 1.93, "Hg–O": 2.21}, "neighbours": {"Hg": "4 O (2 at 2.21 and 2 at 2.28 Å) [HgO₄, with angles of 70, 76, 122 and 139°]", "Zn": "4 O (2 at 1.93, 1 at 1.98 and 1 at 2.02 Å) [ZnO₄, with angles of 79 to 133°]", "Te": "6 O (2 at 1.92, 2 at 1.93 and 2 at 1.95 Å) [TeO₆ octahedron, angles 82 to 96°]", "O1": "1 Te at 1.92 Å, 1 Zn at 1.98 Å and 1 Hg at 2.21 Å", "O2": "1 Zn at 1.93 Å, 1 Te at 1.93 Å (Zn–O–Te 137°) and 1 Hg at 2.28 Å", "O3": "2 Zn at 1.93 and 2.02 Å and 1 Te at 1.95 Å"}, "shortest_distances_of_other_pairs_Å": {"Hg–Zn": 3.46, "Zn–Zn": 3.51, "Hg–Hg": 3.68}, "lowest_mixture_of_other_formulas": [{"formula": "Zn3TeO6", "space_group": "C2/c", "share_of_atoms": 0.667, "formation_energy_eV_per_atom": -1.472, "structure_is_by_analogy": true}, {"formula": "Hg3TeO6", "space_group": "Ia-3", "share_of_atoms": 0.333, "formation_energy_eV_per_atom": -0.708, "structure_is_from": "the Materials Project"}], "energy_above_that_mixture_meV_per_atom": 76}, "notes_on_the_results": {"notes": ["Through its 4 O, Hg shares an edge with 1 Te, and corners with 4 Zn and 2 Te. Through its 4 O, Zn shares an edge with 1 Te, and corners with 2 Hg, 2 Zn (Zn–O–Zn 126°) and 2 Te. Through its 6 O, Te shares edges with 1 Hg and 2 Zn, and corners with 2 Hg and 4 Zn.", "The formation energy is relative to solid Hg, hcp Zn, trigonal Te and O₂ molecules.", "No moments survive from a start with parallel spins.", "The band gap is direct, at Γ."]}, "run_times": {"relaxation_and_ground_state": ["The learned potential PET-MAD, first guess at the structure, which DFT may not use (20 atoms): 15 s on 4 vCPUs (AMD EPYC).", "r²SCAN single point, 2 runs (20 atoms): 14 s (24 k-points) and 33 s (36 k-points, spin-polarised) on 4 vCPUs (Intel Xeon).", "r²SCAN single point (20 atoms, 147 k-points): 19 s on 16 vCPUs (Intel Xeon).", "r²SCAN relaxation (20 atoms, 75 k-points, 6 steps): 21 s on 16 vCPUs (Intel Xeon).", "r²SCAN single point with band energies (20 atoms, 36 k-points, bands at 86 k-points): 16 s on 16 vCPUs (Intel Xeon).", "r²SCAN single point with band energies (20 atoms, 36 k-points, bands at 5 k-points): 21 s on 4 vCPUs (Intel Xeon).", "r²SCAN+SOC single point with band energies (20 atoms, 24 k-points, bands at 10 k-points): 33 s on 16 vCPUs (Intel Xeon).", "Together these used 29 vCPU-minutes."]}}